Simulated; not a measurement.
{"formula": "C10H11FeN4O3S", "space_group": "P-1", "property": "electric field gradients and quadrupole couplings", "method": {"name": "r²SCAN+rVV10", "program": "dft", "known_error": "In our tests on 74 crystals, none a known magnet or with a U, 83 quadrupole couplings lay typically 10% from the measured ones, but small ones can be far off, and in four salts with nearly degenerate d orbitals Fe's Mössbauer splittings were mostly 1.6 to 3 times too large."}, "notes": ["The gradients are for atoms at rest. Vzz is the tensor's principal value of largest size. A coupling is the size of eQVzz/h, for the isotope's tabulated quadrupole moment Q (Stone, IAEA, INDC(NDS)-0833, 2021). A site's number counts its element's sites in the structure's order.", "The gradients are those of the magnetic state, whose order, uneven filling of the orbitals or slight distortion can give a site a gradient or an asymmetry that the structure's symmetry forbids. Where it makes a site's atoms differ, the largest is given. An NQR line leaves out the hyperfine field of that order, which would split it.", "Our tests had no ²H, and no ¹⁴N in a molecule. Where water or a CH₃, NH₃ or NH₄ group turns, a measured coupling is an average, and can be far smaller.", "The remaining notes are on the crystal's structure and ground state.", "Without a U, the gap in r²SCAN+rVV10 of a compound with moments on an open d shell can be several times too narrow.", "r²SCAN+rVV10 can choose the wrong magnetic order, or give one to a crystal that really has none."], "caution": "Some of these results are doubtful; see the notes after them.", "values": {"sites": {"Fe": {"Vzz_1e21_V_per_m2": 4.5, "asymmetry": 1.0}, "C1": {"Vzz_1e21_V_per_m2": -2.6, "asymmetry": 0.05}, "C2": {"Vzz_1e21_V_per_m2": 2.14, "asymmetry": 0.35}, "C3": {"Vzz_1e21_V_per_m2": -1.24, "asymmetry": 0.93}, "C4": {"Vzz_1e21_V_per_m2": -2.33, "asymmetry": 0.13}, "C5": {"Vzz_1e21_V_per_m2": 2.7, "asymmetry": 0.03}, "C6": {"Vzz_1e21_V_per_m2": 2.21, "asymmetry": 0.32}, "C7": {"Vzz_1e21_V_per_m2": 2.58, "asymmetry": 0.06}, "C8": {"Vzz_1e21_V_per_m2": 0.65, "asymmetry": 0.61}, "C9": {"Vzz_1e21_V_per_m2": 0.59, "asymmetry": 0.75}, "C10": {"Vzz_1e21_V_per_m2": 5.96, "asymmetry": 0.23}, "O1": {"Vzz_1e21_V_per_m2": 9.05, "asymmetry": 0.27, "isotope": "17O", "quadrupole_coupling_size_MHz": 5.6, "highest_NQR_line_MHz": 1.66}, "O2": {"Vzz_1e21_V_per_m2": 8.96, "asymmetry": 0.16, "isotope": "17O", "quadrupole_coupling_size_MHz": 5.55, "highest_NQR_line_MHz": 1.66}, "O3": {"Vzz_1e21_V_per_m2": -16.7, "asymmetry": 0.16, "isotope": "17O", "quadrupole_coupling_size_MHz": 10.4, "highest_NQR_line_MHz": 3.09}, "N1": {"Vzz_1e21_V_per_m2": -1.8, "asymmetry": 0.8, "Vzz_axis": "at 14° to its shortest bond (to O)", "isotope": "14N", "quadrupole_coupling_size_MHz": 0.887, "highest_NQR_line_MHz": 0.843}, "N2": {"Vzz_1e21_V_per_m2": 4.57, "asymmetry": 0.43, "Vzz_axis": "at 37° to its shortest bond (to C)", "isotope": "14N", "quadrupole_coupling_size_MHz": 2.26, "highest_NQR_line_MHz": 1.94}, "N3": {"Vzz_1e21_V_per_m2": -5.04, "asymmetry": 0.56, "Vzz_axis": "at 89° to the line to its nearest atom, an H", "isotope": "14N", "quadrupole_coupling_size_MHz": 2.49, "highest_NQR_line_MHz": 2.22}, "N4": {"Vzz_1e21_V_per_m2": -1.65, "asymmetry": 0.59, "Vzz_axis": "at 16° to its shortest bond (to O)", "isotope": "14N", "quadrupole_coupling_size_MHz": 0.816, "highest_NQR_line_MHz": 0.732}, "H1": {"Vzz_1e21_V_per_m2": 2.93, "asymmetry": 0.08, "isotope": "2H", "quadrupole_coupling_size_MHz": 0.203, "highest_NQR_line_MHz": 0.156}, "H2": {"Vzz_1e21_V_per_m2": 2.64, "asymmetry": 0.17, "isotope": "2H", "quadrupole_coupling_size_MHz": 0.182, "highest_NQR_line_MHz": 0.144}, "H3": {"Vzz_1e21_V_per_m2": 2.8, "asymmetry": 0.08, "isotope": "2H", "quadrupole_coupling_size_MHz": 0.194, "highest_NQR_line_MHz": 0.149}, "H4": {"Vzz_1e21_V_per_m2": 2.79, "asymmetry": 0.04, "isotope": "2H", "quadrupole_coupling_size_MHz": 0.193, "highest_NQR_line_MHz": 0.146}, "H5": {"Vzz_1e21_V_per_m2": 2.92, "asymmetry": 0.06, "isotope": "2H", "quadrupole_coupling_size_MHz": 0.201, "highest_NQR_line_MHz": 0.154}, "H6": {"Vzz_1e21_V_per_m2": 2.75, "asymmetry": 0.02, "isotope": "2H", "quadrupole_coupling_size_MHz": 0.19, "highest_NQR_line_MHz": 0.143}, "H7": {"Vzz_1e21_V_per_m2": 2.73, "asymmetry": 0.03, "isotope": "2H", "quadrupole_coupling_size_MHz": 0.188, "highest_NQR_line_MHz": 0.143}, "H8": {"Vzz_1e21_V_per_m2": 2.88, "asymmetry": 0.07, "isotope": "2H", "quadrupole_coupling_size_MHz": 0.199, "highest_NQR_line_MHz": 0.153}, "H9": {"Vzz_1e21_V_per_m2": 2.79, "asymmetry": 0.04, "isotope": "2H", "quadrupole_coupling_size_MHz": 0.193, "highest_NQR_line_MHz": 0.147}, "H10": {"Vzz_1e21_V_per_m2": 2.82, "asymmetry": 0.03, "isotope": "2H", "quadrupole_coupling_size_MHz": 0.195, "highest_NQR_line_MHz": 0.148}, "H11": {"Vzz_1e21_V_per_m2": 2.8, "asymmetry": 0.04, "isotope": "2H", "quadrupole_coupling_size_MHz": 0.193, "highest_NQR_line_MHz": 0.147}, "S": {"Vzz_1e21_V_per_m2": 20.1, "asymmetry": 0.84, "isotope": "33S", "quadrupole_coupling_size_MHz": 33.8, "highest_NQR_line_MHz": 18.8}}}, "structure": {"cell": {"a": 8.527, "b": 8.871, "c": 8.923, "alpha": 73.02, "beta": 73.62, "gamma": 86.79}, "sites": [["Fe", "2i", 0.1341, 0.1582, 0.2914], ["C", "2i", 0.0167, 0.774, 0.1478], ["C", "2i", 0.0558, 0.6753, 0.0481], ["C", "2i", 0.0963, 0.1041, 0.6655], ["C", "2i", 0.1177, 0.9028, 0.1271], ["C", "2i", 0.2012, 0.7086, 0.9238], ["C", "2i", 0.2629, 0.936, 0.0012], ["C", "2i", 0.3023, 0.8375, 0.9008], ["C", "2i", 0.3715, 0.5079, 0.3065], ["C", "2i", 0.4352, 0.7639, 0.3545], ["C", "2i", 0.4927, 0.6094, 0.3273], ["O", "2i", 0.0632, 0.6062, 0.6052], ["O", "2i", 0.3736, 0.3426, 0.024], ["O", "2i", 0.3676, 0.4336, 0.6749], ["N", "2i", -0.0004, 0.7138, 0.6453], ["N", "2i", 0.0447, 0.9765, 0.2464], ["N", "2i", 0.1154, 0.2264, 0.7213], ["N", "2i", 0.2878, 0.2441, 0.1276], ["H", "2i", 0.0257, 0.4223, 0.9319], ["H", "2i", 0.2166, 0.3015, 0.6814], ["H", "2i", 0.238, 0.6345, 0.8429], ["H", "2i", 0.2541, 0.5051, 0.3971], ["H", "2i", 0.3423, 0.035, 0.9821], ["H", "2i", 0.36, 0.7393, 0.4812], ["H", "2i", 0.3507, 0.561, 0.1867], ["H", "2i", 0.4141, 0.8612, 0.8013], ["H", "2i", 0.3559, 0.8197, 0.2783], ["H", "2i", 0.416, 0.3892, 0.3145], ["H", "2i", 0.4636, 0.1574, 0.6625], ["S", "2i", 0.2411, 0.0598, 0.5063]], "relaxed_in": "r²SCAN+rVV10", "starting_structure": "a measured one from the Crystallography Open Database"}, "ground_state": {"method": "r²SCAN+rVV10", "program": "dft", "energy_above_hull_meV_per_atom": 310, "magnetic_order": "antiferromagnetic"}, "notes_on_the_results": {"notes": ["By Löwdin's projections, N1's p orbital along the axis of Vzz holds 1.14 electrons, and the two across it 1.18 each on average; N2's p orbital along the axis of Vzz holds 1.14 electrons, and the two across it 1.44 each on average; N3's p orbital along the axis of Vzz holds 1.51 electrons, and the two across it 1.25 each on average. These counts move charge from anions to cations, so they compare only between sites with like neighbours, and to about 0.03 electron. In our tests such counts followed large changes of a gradient, but not always those of about 10%.", "Where the asymmetry is near 1, Vzz's sign and axis say little.", "The remaining notes are on the crystal's structure and ground state.", "Its volume ends 7% smaller than in the measured structure from which it began. The calculation leaves out thermal and zero-point expansion."]}, "run_times": {"this_property": ["r²SCAN+rVV10 single point with electric field gradients (60 atoms, 75 k-points, spin-polarised): 5.1 min on 16 vCPUs (AMD EPYC).", "r²SCAN+rVV10 single point (60 atoms, 75 k-points, spin-polarised): 4.4 min on 16 vCPUs (AMD EPYC).", "Together these used 2.5 vCPU-hours."]}}